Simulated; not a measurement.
{"step": "Al(C2H5)3* + RuF5* → Al(C2H5)3F* + RuF4*", "face": "RuAl(100)", "about": "Part of a network of reactions for the thermal atomic layer deposition of RuAl on itself. The slab was cut from the crystal at rev-vdW-DF2's lattice (a = 2.993 Å), and is 8.8 Å thick, with its lowest 57% of atoms held and Al outermost. In rev-vdW-DF2 it had the lowest surface energy of 8 endings of 5 low-index faces that aren't polar, each in its smallest cell, at chemical potentials midway between those of the film's equilibria with its two neighbouring solids. In rev-vdW-DF2's tests of this slab with Cl, CO and an adatom, a finer k-mesh than the energies' moved an energy of adsorption by up to 0.02 eV (0.9%), a wider cell (where the site was the same) by 0.02 eV (0.9%), and more held layers by 0.02 eV (1.2%), where the percentages are of those energies' mean size.", "method": "Plane-wave PAW DFT in our DFT code. rev-vdW-DF2 made the structures and vibrations, from starts that learned potentials proposed, and r²SCAN+rVV10, optB88-vdW and RPBE are single points on those structures. optB88-vdW is close kin to rev-vdW-DF2, so their agreement shows little, and RPBE has no dispersion, so it binds large fragments too weakly. A star marks what is adsorbed. Each fragment is alone in its cell on a clean face, where a film that grows is crowded and rough. Energies are electronic, with no zero-point energy unless they say so. The slab is Al72Ru54, with its lowest 72 atoms held, in a cell of 1.61 nm² by 27.5 Å, with a dipole correction. Its k-mesh is 2×2 shifted for structures and 3×3 for energies, which are extrapolated from a Gaussian smearing of 0.2 eV. Each energy had a search for lower electronic states. rev-vdW-DF2's also tested for a magnet, and the other methods have spin only where it found one. Wavenumbers are with the slab held still, so by the reduced mass the stretch of a bond to one of its atoms is too low, by up to about half where that atom is much the lighter. Reactants and products are each at their lowest found, and apart, from runs that aren't among those timed here. For a metal complex that any cycle doses, a whole silane, H2, O2, O3 and N2O, that is only among the forms in which it lands from the gas. Atoms count as bonded within 1.22 times the sum of their covalent radii plus 0.1 Å, and hollows of different stacking aren't told apart.", "search": "The learned potential PET-MAD began 36 scans and 80 guesses with the bonds half made, and refined the lowest, which it also tried at 24 other places. Another learned potential climbed from 32 copies of the lowest tops. DFT tried 1 of the lowest paths, and a lower one may exist. Moves between sites and conformers are taken to be faster than the step. One calculator jumped between all these structures, which is the likely cause of any warning on its trajectory's energy.", "known_errors": ["Against 15 barriers of small molecules on Ru, Rh, Ir and NiAl, derived from measurements (three are those of functionals that match molecular beams, one of them RPBE), the mean absolute error was 0.41 eV (46% of the mean size) in rev-vdW-DF2, 0.50 (55%) in r²SCAN+rVV10, 0.35 (39%) in optB88-vdW and 0.16 (18%) in RPBE. On average rev-vdW-DF2 put the 7 from the gas 0.56 eV (77%) too low, the 5 splittings on the surface 0.29 eV (31%) too low and the 3 recombinations 0.28 eV (22%) too high. In rev-vdW-DF2, 29 differences between them of over 0.2 eV (0.87 on average) were 58% off, and 86% had the right sign. So rev-vdW-DF2 missed our pass mark (0.2 eV and 25%, with differences under 50% off and 85% right in sign). RPBE met it. Trends between faces are barely tested. No measured case had a halogen, a precursor or a large ligand, or was on Mo or a silicide.", "In all 26 whole reactions that were checked against tabulated enthalpies (of metal halides, carbonyls and RuO₄), all four methods put the way from the gaseous precursor to the film too far uphill, by a mean 1.6 to 1.9 eV a molecule (47% to 57% of the mean size). Their spread doesn't show this error, and how it's shared among the steps is unknown.", "A random 162 steps were searched again on PET-MAD alone, about three times as hard and from another seed. In rev-vdW-DF2 its top was over 0.1 eV lower (about 14% of a typical barrier) in 24, and that much higher in 11. Only 10 of the lower ones were converged saddles that lead to the products, and those were at most 0.5 eV lower.", "As a test of the program alone, VASP made r²SCAN+rVV10 single points on the same structures for 1099 steps of smaller fragments without spin. Its barriers differed from our DFT code's by a mean 0.004 eV (0.6% of their mean size), and by at most 0.03."], "outcome": "On the lowest proposed path DFT couldn't converge this step's saddle, so the barrier is only an estimate, which may be too high or too low. The top is no stationary point: DFT relaxed it with its reacting coordinates held where PET-MAD's path was highest, and with springs on any other bond within the adsorbate that was about to part. ", "reaction_energy_eV": {"rev-vdW-DF2": -1.88, "r²SCAN+rVV10": -1.86, "optB88-vdW": -2.07, "RPBE": -2.12, "range": "0.26 eV, 13% of their mean size (0.21 eV without RPBE)", "signs": "agree"}, "in_rev-vdW-DF2": {"apart": {"Al(C2H5)3*": "Al to 4 Al and 1 Ru; C to 1 Al (×2)", "RuF5*": "Ru to 4 Al and 1 Ru; F to 1 Al (×4)", "Al(C2H5)3F*": "F to 1 Al", "RuF4*": "Ru to 4 Al and 1 Ru; F to 1 Al (×4)"}, "at_the_top": {"bonds_to_the_slab_Å": {"Al1–Al(s)": [2.58, 2.61, 3.0, 3.05], "Al1–Ru(s)": [2.61], "C9–Al(s)": [2.17], "C16–Al(s)": [2.27], "Ru23–Al(s)": [2.47, 2.67, 2.76, 2.89], "Ru23–Ru(s)": [3.05], "F24–Al(s)": [1.87, 2.09], "F25–Al(s)": [1.74], "F27–Al(s)": [1.78], "F28–Al(s)": [1.77]}, "own_bonds_Å": {"Al1–C2": 1.99, "C2–C5": 1.54, "Al1–C9": 2.33, "C9–C12": 1.54, "Al1–C16": 2.16, "C16–C19": 1.54, "Ru23–F25": 2.28, "Ru23–F26": 1.92, "Ru23–F27": 2.13, "Ru23–F28": 2.16}, "bader_charge_e": -3.97, "bader_charges_e": {"Al1": 2.06, "C2": -0.67, "C5": 0.03, "C9": -0.78, "C12": 0.01, "C16": -0.83, "C19": 0.03, "Ru23": 0.41, "F24": -0.94, "F25": -0.86, "F26": -0.61, "F27": -0.82, "F28": -0.83}, "work_function_eV": {"clean": 3.39, "with_it": 4.47}, "d_band_centre_of_the_bonded_atoms_when_clean_eV": -1.23, "moment_of_the_cell_μB": 1.41, "largest_move_of_a_slab_atom_Å": 0.45, "wavenumbers_cm-1": "62i 55 60 73 83 90 92 102 104 121 126 133 141 144 151 154 161 167 176 185 196 198 223 249 251 266 270 292 297 313 339 371 378 408 465 466 474 488 507 548 590 624 876 882 896 938 939 941 973 978 982 1162 1170 1171 1197 1205 1217 1342 1363 1366 1370 1387 1400 1402 1423 1425 1443 1444 1446 2828 2860 2875 2897 2907 2907 2913 2916 2948 2951 2970 2982 2988 2997 3003"}}, "notes": ["Whatever has over nine atoms other than H is in a wider cell than the rest. Each energy is taken against its own cell's clean slab.", "Past the top further bonds part, to give Al(C2H5)2F* + RuF4* + C2H5*, so the path doesn't end at the equation's products, and any backward rate follows only from detailed balance."], "notes_on_the_results": {"doubts": ["The minimum just before the top, with the reactants side by side, lies 0.20 eV below them apart, so the barrier from there is that much higher."]}, "run_times": ["a search for a fragment's poses with the learned potential PET-MAD (148 atoms): 2,093 s on 16 vCPUs (AMD EPYC).", "a search for a step's saddles with the learned potential PET-MAD (154 atoms): 7,198 s on 16 vCPUs (AMD EPYC).", "rev-vdW-DF2 search for a saddle and its ends in our DFT code, with the learned potential PET-MAD choosing the steps (154 atoms): 30,478 s on 16 vCPUs (Intel Xeon).", "rev-vdW-DF2 relaxation of a slab in our DFT code (126 atoms): 84 s on 16 vCPUs (AMD EPYC).", "rev-vdW-DF2 single point on a slab in our DFT code, with a search for lower electronic states, 2 runs (126 atoms): 52 to 442 s each on 16 vCPUs (AMD EPYC).", "r²SCAN+rVV10 single point on a slab in our DFT code, with a search for lower electronic states (126 atoms): 325 s on 16 vCPUs (AMD EPYC).", "optB88-vdW single point on a slab in our DFT code, with a search for lower electronic states (126 atoms): 91 s on 16 vCPUs (AMD EPYC).", "RPBE single point on a slab in our DFT code, with a search for lower electronic states (126 atoms): 63 s on 16 vCPUs (AMD EPYC).", "searches for saddles and their ends with a learned potential, and not DFT (154 atoms): 47 s on one shared H100.", "rev-vdW-DF2 single point on a slab in our DFT code, with a search for lower electronic states (154 atoms): 319 s on 32 vCPUs (AMD EPYC).", "r²SCAN+rVV10 single point on a slab in our DFT code, with a search for lower electronic states (154 atoms): 274 s on 32 vCPUs (AMD EPYC).", "optB88-vdW single point on a slab in our DFT code, with a search for lower electronic states (154 atoms): 265 s on 32 vCPUs (AMD EPYC).", "RPBE single point on a slab in our DFT code, with a search for lower electronic states (154 atoms): 196 s on 32 vCPUs (AMD EPYC).", "rev-vdW-DF2 force constants of an adsorbate by finite differences in our DFT code, 5 runs (154 atoms): 1,347 to 2,654 s each on 16 vCPUs (AMD EPYC)."]}